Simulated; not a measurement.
{"formula": "Cu2FeF6", "space_group": "P2_1/c", "property": "band gap and magnetic moments under pressure", "method": {"name": "r²SCAN+U (U = 2.5 eV on Fe), from cells of slightly less and more volume with the shape and atoms relaxed, at 0 K", "program": "dft", "known_error": "In our tests of r²SCAN on nine mostly stiff crystals without moments, the gap's dE/d ln V was on average 1.0 eV from the measured one and its dE/dP 7 meV per GPa, though a soft crystal's error per GPa can be many times that, and those tests say nothing of a magnet's slopes."}, "notes": ["The remaining notes are on the crystal's structure and ground state.", "r²SCAN+U can choose the wrong magnetic order, or give one to a crystal that really has none.", "With a U, an order of the d orbitals can distort a crystal far more than it really does."], "caution": "Some of these results are doubtful; see the notes after them.", "values": {"gap_slope_with_pressure_meV_per_GPa": 21.6, "gap_slope_with_log_volume_eV": -0.97, "least_direct_gap_slope_with_log_volume_eV": -0.92, "log_moment_slope_with_log_volume": 0.01, "hydrostatic_bulk_modulus_GPa": 45.0}, "structure": {"cell": {"a": 5.726, "b": 4.566, "c": 10.133, "beta": 123.42}, "sites": [["Cu", "4e", 0.3225, 0.0026, 0.8209], ["Fe", "2a", 0, 0, 0], ["F", "4e", 0.0245, 0.7425, 0.1657], ["F", "4e", 0.318, 0.2483, 0.1711], ["F", "4e", 0.3373, 0.6898, 0.4992]], "relaxed_in": "r²SCAN+U (U = 2.5 eV on Fe)", "starting_structure": "a calculated one from the Alexandria database"}, "ground_state": {"method": "r²SCAN+U", "program": "dft", "energy_above_hull_meV_per_atom": 60, "band_gap_eV": 0.31, "magnetic_order": "antiferromagnetic", "kind_of_order_is_decided_in_this_method": false}, "notes_on_the_results": {"notes": ["With 1% less and more volume (steps of 0.01 in ln V), and the shape and atoms relaxed, in the same magnetic order, the pressure changes by +0.46 and −0.43 GPa, which is a bulk modulus of 45.0 GPa. Each 1% of volume changes a by 0.27%, b by 0.76% and c by 0.10%, and the angles too.", "The r²SCAN+U gap changes by +9 meV when squeezed and by −10 meV when stretched, so dE/d ln V is −0.97 eV and dE/dP is 21.6 meV per GPa.", "The least direct gap changes by +9 meV when squeezed and by −9 meV when stretched, so its dE/d ln V is −0.92 eV and its dE/dP is 20.5 meV per GPa.", "The integral of the spin density's size, which is 0.67 μB per atom, changes by −0.01% when squeezed and by +0.01% when stretched, so d ln m/d ln V is 0.01.", "A slope of under 1 eV in the volume is within the method's error, so even its sign is unsure.", "The remaining notes are on the crystal's structure and ground state.", "The crystal's relaxation began in space group Pnnm with 18 atoms in the primitive cell, and didn't keep that symmetry.", "The magnetic order is undecided, since the lowest states are too close to rank with confidence.", "The gap depends on the order: in r²SCAN+U and on the same k-points, another state, with a net moment of 6.0 μB per formula unit, has a gap that is 0.07 eV narrower.", "The crystal has moments on Cu, which has no U, and in our tests on such compounds the gap in r²SCAN+U was typically a third of HSE06's."]}, "run_times": {"this_property": ["r²SCAN+U relaxation in a fixed cell, 7 runs (72 atoms, 48 k-points, spin-polarised): from 4.3 min (1 step) to 18 min (4 steps) on 16 vCPUs (Intel Xeon), summing to 67 min.", "r²SCAN+U single point with band energies, 3 runs (72 atoms, 48 k-points, spin-polarised): from 2.8 min (bands at 35 k-points) to 4.0 min (bands at 34 k-points) on 16 vCPUs (Intel Xeon), summing to 11 min.", "Together these used 21 vCPU-hours."]}}